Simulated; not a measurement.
{"formula": "ScPSe2S2", "space_group": "P-1", "property": "refractive index and optical absorption", "method": {"name": "r²SCAN+rVV10 by independent particles, moved to HSE06's gap, without excitons, local fields, phonons or spin–orbit coupling", "program": "dft", "known_error": "In our tests on 54 crystals with direct gaps over 1.2 eV, it missed the refractive index measured below the gap by 3% on average, while Abbe numbers were about a quarter too high, and absorption near the edge was often only half the measured."}, "notes": ["Local fields would lower the index and the absorption most for light polarised perpendicular to its layers. In our tests on four layered semiconductors, that index less the one within the layers was 0.2 to 0.6 too high, so a large birefringence may be half the real one, and a small one many times too small or of the wrong sign.", "The onsets share the error of HSE06's gap. In our tests on 150 semiconductors to which it gave 1 to 4 eV, HSE06 missed the measured gap by 0.3 eV on average, and was up to about 1 eV too narrow in ionic ones.", "The remaining notes are on the crystal's structure and ground state.", "The gap in r²SCAN+rVV10 is typically 20 to 30% too narrow, by our tests."], "structure": {"cell": {"a": 6.297, "b": 6.659, "c": 6.707, "alpha": 84.71, "beta": 87.87, "gamma": 83.47}, "sites": [["Sc", "2i", 0.2034, 0.1943, 0.0635], ["P", "2i", 0.3088, 0.7665, 0.8063], ["Se", "2i", 0.1028, 0.5293, 0.7578], ["Se", "2i", 0.3955, 0.7742, 0.1227], ["S", "2i", 0.0914, 0.0204, 0.7479], ["S", "2i", 0.4222, 0.2476, 0.3646]], "relaxed_in": "r²SCAN+rVV10", "starting_structure": "a calculated one from the Open Quantum Materials Database"}, "values": {"refractive_index_at_long_wavelengths": 2.57, "electronic_permittivity": 6.58, "refractive_index_at_589_nm": 2.77, "refractive_index_at_589_nm_by_polarisation": {"at 27° from c": 2.58, "at 22° from b": 2.79, "at 4° from a": 2.92}, "birefringence_at_long_wavelengths": 0.257, "birefringence_at_589_nm": 0.343, "abbe_number": null, "onset_of_direct_absorption_at_1_per_μm_eV": 2.55, "onset_above_band_gap_eV": 0.3, "onset_of_direct_absorption_at_10_per_μm_eV": 3.2, "direct_absorption_at_589_nm_per_μm": 0, "efficiency_of_an_ideal_solar_cell_0.5_μm_thick_by_direct_absorption_percent": 10.6}, "ground_state": {"method": "r²SCAN+rVV10", "program": "dft", "energy_above_hull_meV_per_atom": 3, "magnetic_order": "none"}, "notes_on_the_results": {"notes": ["Every transition is moved up by 0.62 eV, which makes the least direct gap 2.36 eV, as in HSE06. The band gap in HSE06 is 2.24 eV, and without phonons nothing is absorbed between the two.", "The transition across r²SCAN+rVV10's least direct gap, at Γ, is forbidden or nearly so: its Kane energy 2|p|²/m is under 0.01 eV. The first transition at that point whose mean Kane energy is 1 eV or more lies 1.52 eV higher.", "Some polarisation reaches 1 per μm at 2.44 eV, and at 2.83 eV all of them do, a spread of 0.39 eV. The first polarisation lies at 29° from a and the last at 46° from c, 87° apart.", "Up to 9 eV, the mean ε₂, smoothed by 0.1 eV, has a peak of 8.9 at 5.8 eV.", "The mean index rises by 0.2215 from 656 to 486 nm, for an Abbe number of 8.0, which doesn't count, since the crystal absorbs at or near those wavelengths.", "Sunlight (AM1.5G) offers 9.9 mA/cm² above the band gap of 2.24 eV, of which a film 500 nm thick on a mirror, with no reflection at its front, absorbs 6.0 by direct transitions. With only the radiative loss of a perfect absorber with that gap, a film's efficiency would be 10.6%."]}, "run_times": {"this_property": ["HSE06 single point with band energies (12 atoms, 36 k-points, bands at 6 k-points): 15 s on 16 vCPUs (AMD EPYC).", "r²SCAN+rVV10 single point with independent-particle optics (12 atoms, 72 k-points, 36-point k-mesh for the optics, 122 bands, k·p interpolation between the k-points): 24 s on 16 vCPUs (AMD EPYC).", "r²SCAN+rVV10 single point with independent-particle optics (12 atoms, 72 k-points, 1 k-point for the optics, 31 empty bands): 16 s on 16 vCPUs (AMD EPYC).", "Together these used 15 vCPU-minutes."]}}